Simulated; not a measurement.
{"formula": "Y4Pd3", "space_group": "R-3m", "property": "electric field gradients and quadrupole couplings", "method": {"name": "r²SCAN", "program": "dft", "known_error": "In our tests on 74 crystals, 83 quadrupole couplings of various elements lay typically 10% from the measured ones, and within 25% four times in five, though small ones can be far off."}, "caution": "Some of these results are doubtful; see the notes after them.", "structure": {"cell": {"a": 4.912, "c": 24.11}, "sites": [["Y", "6c", 0, 0, 0.1254], ["Y", "6c", 0, 0, 0.3756], ["Pd", "3a", 0, 0, 0], ["Pd", "6c", 0, 0, 0.2497]], "relaxed_in": "r²SCAN", "starting_structure": "a calculated one from the Alexandria database"}, "values": {"sites": null}, "ground_state": {"method": "r²SCAN", "program": "dft", "energy_above_hull_meV_per_atom": 73, "magnetic_order": "none"}, "notes_on_the_results": {"notes": ["The gradients are for atoms at rest. Vzz is the tensor's principal value of largest size, in 10²¹ V/m², and η its asymmetry. C_Q is the size of eQVzz/h, for ¹⁰⁵Pd, which has spin 5/2 and Q = +660 mb (Stone, IAEA, INDC(NDS)-0833, 2021). A site's number counts its element's sites in the structure's order. None is given as a value, since a gradient at Pd didn't settle.", "The gradient at Pd1 didn't settle, since its Vzz of about +0.14 changes by 0.05 on a coarser mesh of k-points.", "At Pd2, Vzz = −1.06 along c (towards a neighbouring Y) and η = 0, so ¹⁰⁵Pd has C_Q = 16.9 MHz and its highest NQR line at 5.07 MHz.", "By Löwdin's projections, Pd2's d orbitals hold 9.29 electrons, and dxy + dx²−y² − (dxz + dyz)/2 − dz² is 0.00, with z along the axis of Vzz. These counts move charge from anions to cations, so they compare only between sites with like neighbours, and to about 0.03 electron. A positive imbalance makes Vzz more positive, but uneven p orbitals, which aren't counted, often outweigh it.", "Vzz at other sites: Y1 −5.53, Y2 +5.53.", "At another element's site that isn't called unsure, a coarser mesh of k-points may change the gradient by up to a quarter, or by 0.04 × 10²¹ V/m² where it is small."]}, "run_times": {"this_property": ["r²SCAN single point with electric field gradients (7 atoms, 2,704 k-points): 14 s on 16 vCPUs (AMD EPYC).", "r²SCAN single point with electric field gradients (7 atoms, 1,323 k-points): 19 s on 4 vCPUs (AMD EPYC).", "r²SCAN single point (7 atoms, 500 k-points): 13 s on 4 vCPUs (AMD EPYC).", "Together these used 5.9 vCPU-minutes."]}}